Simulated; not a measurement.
{"formula": "(O2)Bi2F6", "space_group": "Cmce", "property": "effective masses", "method": {"name": "r²SCAN+rVV10 without spin–orbit coupling or phonons, as the bare bands' conductivity masses, averaged over each edge's carriers at 300 K", "program": "The DFT code and BoltzTraP2 26.3.1"}, "notes": ["The layers lie in the ac plane.", "A carrier's mass is the harmonic mean over directions.", "The distance to the next band is the least at one k-point, among the states within 0.1 eV of the edge.", "The moments are held in their order, which a real crystal may have lost at 300 K. Another order, even of nearly the same energy, can halve or double a heavy mass.", "Coordinates of k are in the reciprocal axes of the conventional cell.", "The remaining notes are on the crystal's structure and ground state.", "Where the moments lie on non-metals, the gap in r²SCAN+rVV10 can be far narrower than a hybrid functional's.", "r²SCAN+rVV10 can choose the wrong magnetic order, or give one to a crystal that really has none."], "caution": "Some of these results are doubtful; see the notes after them.", "values": {"electron_mass_mₑ": 7.8, "electron_masses_by_direction_mₑ": {"along a": 3.2, "along c": 22, "along b": 36}, "electron_mass_within_layers_mₑ": 5.6, "electron_density_of_states_mass_mₑ": 12, "effective_density_of_conduction_states_at_300_K_per_cm3": 1e+21, "conduction_bottom_at": "zone-boundary point k = (0.5, 0.5, 0)", "distance_to_the_next_conduction_band_of_its_spin_eV": 0.27, "hole_mass_mₑ": 1.8, "hole_masses_by_direction_mₑ": {"along a": 1.1, "along c": 1.7, "along b": 6.2}, "hole_mass_within_layers_mₑ": 1.3, "hole_density_of_states_mass_mₑ": 2.7, "effective_density_of_valence_states_at_300_K_per_cm3": 1.1e+20, "valence_top_at": "zone-boundary point k = (0, 0, 0.5)", "distance_to_the_next_valence_band_of_its_spin_eV": 0.17}, "structure": {"cell": {"a": 8.729, "b": 9.365, "c": 7.394}, "sites": [["Bi", "8e", 0.25, 0.1912, 0.25], ["O", "8f", 0, 0.0178, 0.0779], ["F", "8f", 0, 0.2375, 0.303], ["F", "16g", 0.2169, 0.1311, 0.5764]], "relaxed_in": "r²SCAN+rVV10", "starting_structure": "a calculated one from the Alexandria database"}, "ground_state": {"method": "r²SCAN+rVV10", "program": "dft", "energy_above_hull_meV_per_atom": 107, "magnetic_order": "antiferromagnetic"}, "notes_on_the_results": {"notes": ["The remaining notes are on the crystal's structure and ground state.", "The crystal's relaxation began in space group P2_1/c with 20 atoms in the primitive cell, and ended within 0.03 Å of the higher symmetry of space group Cmce."], "on_the_method": {"known_error": "We have no test on magnets or on bands as narrow as its electrons', whose masses depend strongly on the functional, and whose real carriers often hop as small polarons."}}, "run_times": {"this_property": ["r²SCAN+rVV10 single point with band energies, 5 runs (20 atoms, 150 k-points, spin-polarised): from 41 s (bands at 262 k-points) to 65 s (bands at 320 k-points) on 16 vCPUs (AMD EPYC), summing to 4.5 min.", "BoltzTraP2, band interpolation and Boltzmann transport (20 atoms, 10 bands, 622 irreducible k-points): 10 s on 4 vCPUs (AMD EPYC).", "Together these used 73 vCPU-minutes."]}}